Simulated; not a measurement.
{"formula": "Hg2Os2O7", "space_group": "Fd-3m", "property": "orbital make-up of the electronic states", "method": {"name": "r²SCAN, with Löwdin's projections of the states", "program": "our DFT code", "known_error": "In our tests on 61 crystals, our DFT code and VASP agreed within 0.05 eV on a centre and 1 point on a share nine times in ten, but another choice of orbitals often changes a share by 10 to 60% of itself, and typically moves a centre by 0.1 eV, or by 0.3 for an early metal's d and 0.7 for a metal's p."}, "notes": ["Our DFT code projects the states on free atoms' orbitals, made orthogonal by Löwdin's method, and our own script averages over energy, so counts and shares are approximate.", "A shell's centre is the mean energy of the middle 80% of its filled states, over all its element's atoms, and its marks are the means around their 10% and 90% points. Its count includes its share of the bonds, so a formally empty shell has one too.", "What a shell has below the lowest energy that is counted, as in the 2s bands of N, O and F, is left out, so its count can be short.", "Energies are from the Fermi level, and states are counted down to −12 eV, or −17 for Hg 5d. A shell may have gaps between its marks, so its centre is a mean and needn't be a level. Weight in a distant band can pull a mark far out, and the centre too.", "Densities of states are of both spins, and are converged to about 5%, except beside narrow peaks and in dips. Those at the Fermi level are averaged over about 0.1 eV, so beside a steep edge they take in its tail.", "The rest of the states lies in shells that aren't named, such as most elements' outer s, or in no orbital, as between the atoms. Most metals' empty p shells aren't projected on, so their neighbours' counts and shares take in part of that weight.", "These states are calculated without spin–orbit coupling, which would split Hg 5d and Os 5d.", "The remaining notes are on the crystal's structure and ground state.", "Without a U, r²SCAN can turn an insulating oxide or halide with moments into a metal.", "The magnetic orders were compared without spin–orbit coupling, which is strong on Os, and can change which is lowest.", "r²SCAN can give a metal moments that are too large, or that the real one lacks, and can choose the wrong order."], "caution": "The crystal's structure or ground state is in some doubt; see the notes after the results.", "values": {"filled_shells": {"Hg 5d": {"electrons_per_atom": 9.9, "centre_eV": -6.0, "lower_mark_eV": -7.3, "upper_mark_eV": -3.8}, "Os 5d": {"electrons_per_atom": 5.3, "centre_eV": -4.6, "lower_mark_eV": -8.2, "upper_mark_eV": -0.5}, "O 2p": {"electrons_per_atom": 4.9, "centre_eV": -4.52, "lower_mark_eV": -7.8, "upper_mark_eV": -1.7}}, "states_at_the_fermi_level_per_eV_per_atom": 0.11, "mean_states_per_eV_per_atom_in_ranges_from_the_fermi_level": {"−1.5 to 0 eV": 0.36, "−0.3 to 0 eV": 0.33, "0 to 0.3 eV": 0.049, "0 to 1.5 eV": 0.3}, "shares_at_the_fermi_level_percent": {"Os 5d": 45, "O 2p": 45, "Hg 5d": 2, "the rest": 8}, "states_at_the_fermi_level_per_eV_per_atom_of_its_element": {"Hg 5d": 0.015, "Os 5d": 0.28, "O 2p": 0.08}}, "structure": {"origin_choice": 2, "cell": {"a": 10.285}, "sites": [["Hg", "16c", 0, 0, 0], ["Os", "16d", 0.5, 0.5, 0.5], ["O", "8a", 0.125, 0.125, 0.125], ["O", "48f", 0.4348, 0.125, 0.125]], "relaxed_in": "r²SCAN", "starting_structure": "a calculated one from the Materials Project"}, "ground_state": {"method": "r²SCAN", "program": "our DFT code", "energy_above_hull_meV_per_atom": 0, "magnetic_order": "antiferromagnetic"}, "notes_on_the_results": {"notes": ["Within 1.5 eV of the Fermi level the density of states, per eV and atom and averaged over about 0.1 eV, is highest (0.71) at −0.80 eV. It stays above half of that from −0.97 to −0.12 eV. Unaveraged, it is under 0.002, as in a gap or a very light band, from about −1.81 to −1.26 eV.", "The remaining notes are on the crystal's structure and ground state.", "In its magnetic order, a distortion shifts atoms by up to 0.06 Å, which is averaged out in the structure that is given."]}, "run_times": {"this_property": ["Our DFT code, r²SCAN single point with density of states (44 atoms, 100 k-points, 567-point k-mesh for the density of states, spin-polarised): 3.0 min on 16 vCPUs (AMD EPYC)."]}}